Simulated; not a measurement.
{"material": "amorphous B₈₀N₂₀ at 2.949 g/cm³", "nominal_atomic_percent": {"B": 80.0, "N": 20.0}, "how_its_cells_were_made": "Learned potentials (NEPs) cooled 6 melts of about 100 atoms (starting temperature 4000 to 4300 K) at 8.7 to 38 K/ps, at the stated density. Of several coolings of each, the amorphous one of lowest energy was annealed by the learned potential PET-MAD. The amorphous ones were 6 from NEP89. VASP, in r²SCAN+rVV10 without spin, then relaxed each glass's atoms at 0 K. Springs hindered gas molecules from forming while it was hot. The density is an input. So fast a quench leaves far more dangling bonds than a real film has, and the composition may really crystallise or unmix.", "cell": "Number 1 of 6. One cell's values scatter about the glass's.", "atoms_in_the_cell": {"B": 80, "N": 20}, "structure": {"method": "A learned potential's quench, last relaxed in r²SCAN+rVV10 by our DFT code.", "cubic_cell_side_angstrom": 8.639, "positions_angstrom": {"B": [[4.63, 3.36, 6.46], [6.69, 0.33, 8.48], [6.01, 6.71, 1.98], [7.37, 2.18, 5.09], [4.33, 2.9, 4.89], [5.41, 0.31, 4.09], [6.01, 1.42, 2.9], [5.83, 8.47, 5.73], [6.2, 2.66, 6.25], [3.49, 2.82, 7.73], [1.52, 3.47, 4.62], [3.72, 3.5, 2.35], [4.85, 7.13, 6.28], [7.27, 4.53, 1.14], [1.18, 0.39, 3.9], [8.33, 4.14, 7.22], [8.49, 1.66, 3.66], [4.07, 4.59, 5.39], [7.74, 6.45, 4.5], [4.87, 0.37, 2.37], [1.04, 0.76, 6.78], [6.56, 5.48, 5.34], [6.23, 4.36, 2.94], [6.8, 7.98, 4.5], [4.08, 4.36, 7.66], [7.49, 0.26, 5.93], [0.14, 4.49, 0.26], [7.35, 3.97, 5.82], [1.77, 5.33, 6.71], [8.18, 6.96, 6.82], [8.22, 0.38, 0.71], [7.39, 7.32, 3.08], [2.12, 5.29, 1.68], [5.75, 2.0, 4.42], [1.14, 3.71, 6.37], [1.07, 8.03, 5.26], [2.28, 7.79, 6.48], [7.8, 6.78, 1.55], [3.74, 8.42, 4.39], [3.24, 0.93, 2.38], [2.5, 0.11, 0.16], [3.3, 6.47, 8.34], [5.95, 5.81, 8.19], [4.64, 6.09, 3.85], [6.47, 2.09, 8.08], [3.14, 3.76, 3.94], [1.91, 2.46, 7.34], [3.58, 7.28, 1.98], [1.54, 2.19, 5.76], [2.37, 4.84, 5.17], [7.15, 5.48, 6.97], [1.25, 7.75, 2.09], [6.17, 1.21, 1.28], [8.15, 8.52, 7.48], [8.35, 0.06, 2.95], [0.24, 5.65, 7.67], [5.24, 3.07, 3.21], [1.63, 6.42, 5.43], [6.25, 0.96, 6.9], [0.73, 7.15, 8.23], [7.73, 3.19, 8.56], [7.73, 1.36, 2.14], [4.3, 4.92, 1.51], [5.98, 3.62, 0.52], [8.5, 5.94, 2.98], [0.05, 3.45, 3.93], [7.46, 4.69, 4.18], [4.05, 0.61, 6.8], [3.4, 2.01, 6.24], [2.38, 4.01, 8.15], [1.27, 1.32, 8.51], [0.19, 1.08, 5.26], [0.03, 2.08, 0.81], [5.09, 8.13, 0.07], [2.23, 6.41, 3.89], [1.62, 2.72, 1.39], [3.99, 1.94, 0.33], [2.78, 2.16, 4.59], [7.97, 4.33, 2.65], [0.2, 2.72, 2.41]], "N": [[3.28, 6.05, 1.19], [3.64, 8.04, 5.93], [3.96, 0.5, 8.35], [1.36, 6.21, 2.71], [5.06, 4.66, 0.11], [2.68, 0.84, 3.83], [5.45, 2.3, 0.58], [5.04, 5.82, 5.23], [1.57, 4.17, 0.8], [3.54, 7.03, 3.55], [4.82, 6.88, 7.83], [0.23, 7.66, 0.96], [5.31, 5.53, 2.67], [0.17, 6.87, 5.45], [6.78, 6.02, 0.85], [2.54, 8.35, 1.66], [2.2, 7.5, 7.98], [3.04, 2.25, 1.63], [4.96, 7.73, 1.58], [2.92, 5.29, 7.61]]}}, "density": {"method": "It's an input.", "g_per_cm3": 2.95}, "pressure": {"method": "The static pressure at that density, in r²SCAN+rVV10 by our DFT code.", "known_error": "It was within 1.5 GPa of VASP's in 19 films. It depends on the quench, and isn't a prediction of a deposited film's stress.", "caution": "Some of these results are doubtful; see the notes after them.", "gpa": 15.1, "notes_on_the_results": {"caution": ["At this density the quenched network is strongly compressed, so the values below aren't those of a film that is free of stress."]}}, "thermal_conductivity": {"method": "Calculated by the harmonic theory of Allen and Feldman, in r²SCAN+rVV10 without spin, by our plane-wave PAW DFT code. That relaxed the cell's atoms again at its volume, to 0.003 eV/Å, and found its force constants by perturbation theory, at 500 eV and the k-point (¼, ¼, ¼). They were interpolated to 4×4×4 wavevectors. The long-ranged forces of the Born charges are left out in this cell, and the levels there are smeared by 0.05 eV. A mode's diffusivity sums its couplings to the others by the heat flux, and we gave that sum's delta function a Gaussian's standard deviation of 2.4 meV, which is four spacings of the lower half of the modes. The modes have Bose–Einstein statistics, and the structure is frozen at every temperature. Anharmonicity, the long free paths of sound waves, any electrons' heat and a film's interfaces are left out.", "known_error": "It failed its check, and can read far too low. For 17 films of silicon nitride, silicon and carbon at room temperature, it gave a median 0.7 of the measured value, and 0.4 to 1.0 for eight in ten. It told them apart no better than one constant does. Hydrogenated silicon came out at a third of the measured value, and a bulk diamond-like carbon at under a tenth. Three carbon films read 0.8 to 1.5 at room temperature, and 0.4 to 0.9 at 100 K.", "cautions": ["Some of these results are doubtful; see the notes after them."], "at_300_k_w_per_m_k": 2.12, "along_x_y_and_z_at_300_k_w_per_m_k": [2.07, 2.11, 2.18], "by_temperature_w_per_m_k": {"100 K": 0.497, "150 K": 0.962, "200 K": 1.42, "250 K": 1.81, "300 K": 2.12, "400 K": 2.57, "500 K": 2.84, "600 K": 3.01}, "notes_on_the_results": {"cautions": ["In this cell, halving or doubling the Gaussian changes the value at 300 K by 13%.", "In this cell, halving or doubling the Gaussian changes the value at 100 K by 40%.", "Its response to a field was very uneven, or off by over 10% by the program's estimate, so it was run again without the field."]}}, "run_times": ["r²SCAN+rVV10 relaxation, perturbation theory with a field and Allen–Feldman sums in our DFT code (100 atoms): 324 s on 16 vCPUs (AMD EPYC).", "r²SCAN+rVV10 relaxation, perturbation theory and Allen–Feldman sums in our DFT code (100 atoms): 252 s on 16 vCPUs (AMD EPYC)."]}